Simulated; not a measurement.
{"formula": "C16H14N4O5", "space_group": "P-1", "property": "refractive index and optical absorption", "method": {"name": "r²SCAN+rVV10 by independent particles, moved to HSE06's gap, without excitons, local fields, phonons or spin–orbit coupling", "program": "dft", "known_error": "In our tests on three crystals of molecules or rare-gas atoms the refractive index was 6 to 9% too high, partly because their relaxed cells are denser than the measured ones."}, "notes": ["Local fields, which are strong in a molecule or a molecular ion, would lower the index most along its bonds, and can halve the birefringence, though they hardly changed a carbonate's.", "The onsets rest on HSE06's gap, which is too narrow in such crystals, and leave out excitons, which lower a real edge and so take back much of that error, or reverse it. In our two tests, that gap lay 0.3 and 0.4 eV above the measured edge of absorption.", "Coordinates of k are in the reciprocal axes of the conventional cell.", "The remaining notes are on the crystal's structure and ground state.", "In a crystal of molecules, the gap in r²SCAN+rVV10 was typically 35 to 45% narrower than by G₀W₀ in our tests."], "structure": {"cell": {"a": 4.879, "b": 10.746, "c": 14.354, "alpha": 82.58, "beta": 83.68, "gamma": 79.22}, "sites": [["C", "2i", 0.0238, 0.3225, 0.4546], ["C", "2i", 0.0201, 0.2602, 0.968], ["C", "2i", 0.0615, 0.0868, 0.7089], ["C", "2i", 0.0556, 0.3694, 0.9053], ["C", "2i", 0.0854, 0.1793, 0.6296], ["C", "2i", 0.0881, 0.8497, 0.4345], ["C", "2i", 0.1202, 0.7786, 0.5234], ["C", "2i", 0.1948, 0.3526, 0.518], ["C", "2i", 0.2281, 0.2821, 0.6049], ["C", "2i", 0.2216, 0.1517, 0.9586], ["C", "2i", 0.2257, 0.7345, 0.9627], ["C", "2i", 0.2475, 0.4931, 0.7882], ["C", "2i", 0.29, 0.3693, 0.8378], ["C", "2i", 0.3025, 0.8135, 0.587], ["C", "2i", 0.4536, 0.1507, 0.8913], ["C", "2i", 0.4917, 0.2589, 0.8315], ["H", "2i", -0.0041, 0.6213, 0.6134], ["H", "2i", 0.1602, 0.0732, 0.7741], ["H", "2i", 0.1954, 0.0653, 1.0039], ["H", "2i", 0.1886, 0.2787, 0.2079], ["H", "2i", 0.2306, 0.1293, 0.2479], ["H", "2i", 0.3038, 0.4323, 0.4975], ["H", "2i", 0.2879, 0.4778, 0.0724], ["H", "2i", 0.3631, 0.3054, 0.6526], ["H", "2i", 0.3385, 0.9967, 0.4163], ["H", "2i", 0.3763, 0.5345, 0.731], ["H", "2i", 0.3269, 0.7425, 0.2196], ["H", "2i", 0.4129, 0.8246, 0.8604], ["H", "2i", 0.3959, 0.9366, 0.1146], ["H", "2i", 0.4615, 0.7689, 0.7052], ["O", "2i", 0.2386, 0.8402, 0.9047], ["O", "2i", 0.3262, 0.7399, 0.668], ["O", "2i", 0.3295, 0.2011, 0.2226], ["O", "2i", 0.4039, 0.6381, 0.9599], ["O", "2i", 0.4229, 0.9045, 0.5648], ["N", "2i", 0.0116, 0.5615, 0.8215], ["N", "2i", 0.1028, 0.5135, 0.1074], ["N", "2i", 0.1112, 0.9888, 0.3052], ["N", "2i", 0.2006, 0.9503, 0.392]], "relaxed_in": "r²SCAN+rVV10", "starting_structure": "a measured one from the Crystallography Open Database"}, "values": {"refractive_index_at_long_wavelengths": 1.83, "electronic_permittivity": 3.33, "refractive_index_at_589_nm": 1.9, "refractive_index_at_589_nm_by_polarisation": {"at 31° from c": 1.77, "at 20° from a": 1.85, "at 40° from b": 2.07}, "birefringence_at_long_wavelengths": 0.272, "birefringence_at_589_nm": 0.301, "abbe_number": 13, "onset_of_direct_absorption_at_1_per_μm_eV": 3.5, "onset_above_band_gap_eV": 0.1, "onset_of_direct_absorption_at_10_per_μm_eV": 3.75, "direct_absorption_at_589_nm_per_μm": 0, "efficiency_of_an_ideal_solar_cell_0.5_μm_thick_by_direct_absorption_percent": 1.3}, "ground_state": {"method": "r²SCAN+rVV10", "program": "dft", "energy_above_hull_meV_per_atom": 207, "magnetic_order": "none"}, "notes_on_the_results": {"notes": ["Every transition is moved up by 0.69 eV, which makes the least direct gap 3.46 eV, as in HSE06. The band gap in HSE06 is 3.41 eV, and without phonons nothing is absorbed between the two.", "The transition across r²SCAN+rVV10's least direct gap, at a point near k = (0.5, 0.17, 0.58), is weak: its Kane energy 2|p|²/m is 0.03 eV, as a mean over polarisations. The first transition at that point whose mean Kane energy is 1 eV or more lies 0.09 eV higher.", "Some polarisation reaches 1 per μm at 3.48 eV, and at 3.80 eV all of them do, a spread of 0.33 eV. The first polarisation lies at 48° from a and the last nearly perpendicular to the ac plane, 82° apart.", "Up to 10 eV, the mean ε₂, smoothed by 0.1 eV, has 6 peaks, of which the lowest in energy and the most prominent are 2.9 at 4.0 eV, 3.5 at 4.7 eV, 3.9 at 6.1 eV and 1.5 at 7.3 eV.", "The remaining notes are on the crystal's structure and ground state.", "Its volume ends 5% smaller than in the measured structure from which it began. The calculation leaves out thermal and zero-point expansion."]}, "run_times": {"this_property": ["HSE06 single point with band energies (78 atoms, 12 k-points, bands at 5 k-points): 99 s on 32 vCPUs (Intel Xeon).", "r²SCAN+rVV10 single point with independent-particle optics (78 atoms, 24 k-points, 309 bands, k·p interpolation between the k-points): 50 s on 16 vCPUs (AMD EPYC).", "r²SCAN+rVV10 single point with independent-particle optics (78 atoms, 24 k-points, 1 k-point for the optics, 107 empty bands): 78 s on 16 vCPUs (Intel Xeon).", "Together these used 87 vCPU-minutes."]}}